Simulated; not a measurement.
{"formula": "Ba2AgN", "space_group": "R3m", "property": "band gap under pressure", "method": {"name": "r²SCAN+rVV10, from cells of slightly less and more volume with the shape and atoms relaxed, at 0 K", "program": "dft", "known_error": "In our tests of r²SCAN on nine mostly stiff crystals without moments, the gap's dE/d ln V was on average 1.0 eV from the measured one and its dE/dP 7 meV per GPa, though a soft crystal's error per GPa can be many times that."}, "caution": "Some of these results are doubtful; see the notes after them.", "values": {"gap_slope_with_pressure_meV_per_GPa": 10.9, "gap_slope_with_log_volume_eV": -0.37, "least_direct_gap_slope_with_log_volume_eV": 1.63, "hydrostatic_bulk_modulus_GPa": 34.3}, "structure": {"cell": {"a": 3.997, "c": 24.485}, "sites": [["Ba", "3a", 0, 0, 0], ["Ba", "3a", 0, 0, 0.2113], ["Ag", "3a", 0, 0, 0.4394], ["N", "3a", 0, 0, 0.606]], "relaxed_in": "r²SCAN+rVV10", "starting_structure": "a calculated one from the Alexandria database"}, "ground_state": {"method": "r²SCAN+rVV10", "program": "dft", "energy_above_hull_meV_per_atom": 82, "band_gap_eV": 0.68, "magnetic_order": "none"}, "notes_on_the_results": {"notes": ["With 2% less and more volume (steps of 0.02 in ln V), and the shape and atoms relaxed, the pressure changes by +0.71 and −0.66 GPa, which is a bulk modulus of 34.3 GPa. Each 1% of volume changes a by 0.38% and c by 0.25%.", "The r²SCAN+rVV10 gap changes by +8 meV when squeezed and by −7 meV when stretched, so dE/d ln V is −0.37 eV and dE/dP is 10.9 meV per GPa.", "The least direct gap changes by −33 meV when squeezed and by +33 meV when stretched, so its dE/d ln V is 1.63 eV and its dE/dP is −47.4 meV per GPa.", "A slope of under 1 eV in the volume is within the method's error, so even its sign is unsure.", "The remaining notes are on the crystal's structure and ground state.", "At its size, the gap in r²SCAN+rVV10 is typically 20 to 40% too narrow, by our tests, and can be under half the real one."]}, "run_times": {"this_property": ["r²SCAN+rVV10 relaxation in a fixed cell, 5 runs (4 atoms, 392 k-points): from 17 s (1 step) to 32 s (3 steps) on 4 vCPUs (Intel Xeon), summing to 1.9 min.", "r²SCAN+rVV10 single point with band energies, 3 runs (4 atoms): from 18 s (242 k-points, bands at 30 k-points) to 20 s (242 k-points, bands at 41 k-points) on 4 vCPUs (Intel Xeon), summing to 58 s.", "Together these used 12 vCPU-minutes."]}}